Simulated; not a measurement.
{"formula": "Fe3Al2B2", "space_group": "Cmmm", "property": "relaxed structure and formation energy", "method": {"name": "r²SCAN", "program": "dft", "known_error": "On magnetic metals in our tests, it missed measured formation enthalpies by 0.08 eV per atom and volumes by 2% on average. Its competing phases and elements may have used one too. Put on one zero, their energies agreed within 0.13 meV per atom in nine of ten, but about one magnetic run in fifty ended in another state."}, "notes": ["A learned potential took the relaxation's first steps, and DFT finished it. No distortion of lower symmetry was looked for, except any that an order of spins or orbitals brings, so the crystal may be unstable against one.", "The hull is built from a list of measured and predicted phases of these elements, in the same method. Most of those were relaxed by a learned potential and then loosely by DFT, which in a few left the potential's cell as it was.", "In our tests the cohesive energies of 22 transition metals missed by 0.4 eV per atom on average, and a compound carries its elements' errors in proportion.", "The states at the Fermi level are averaged over about 0.1 eV.", "A label such as Fe1 counts that element's sites, in the structure's order.", "The formation energy is relative to ferromagnetic bcc Fe, fcc Al and α-rhombohedral B.", "r²SCAN puts the magnetic metals Cr, Fe and Co too low in energy beside many of their compounds, so one that has been made can seem unstable, most of all where that element is among its competing phases. In our tests, the formation energies of CoSb, Co₂P, Zr₂Co, HfCo₂, FeGe, FeSi and Cr₃Si lay about 0.1 to 0.2 eV per atom above measured ones, but those of Pt's alloys with Cr or Fe (CrPt₃, FePt, FePt₃ and Fe₃Pt) lay about as far below.", "r²SCAN can give a metal moments that are too large, or that the real one lacks, and can choose the wrong order."], "caution": "Some of these results are doubtful; see the notes after them.", "values": {"formation_energy_eV_per_atom": -0.269, "energy_above_hull_meV_per_atom": 29, "cohesive_energy_eV_per_atom": 5.06, "band_gap_eV": 0.0, "states_at_fermi_level_per_eV_per_atom": 0.34, "unenhanced_sommerfeld_coefficient_mJ_per_K2_per_mol_of_atoms": 0.8, "density_g_per_cm3": 5.77, "volume_Å3_per_atom": 10.0, "magnetic_order": "antiferromagnetic", "kind_of_order_is_decided_in_this_method": false, "net_moment_μB_per_formula_unit": 0.0, "dimensions_of_bonding": 3, "is_polar": false, "nearest_neighbours_Å": {"B–B": 1.75, "Fe–B": 2.12, "Al–B": 2.32, "Fe–Al": 2.5}, "neighbours": {"Fe1": "8 Al at 2.50 Å and 4 Fe (2 at 2.83 and 2 at 2.89 Å)", "Fe2": "6 B (4 at 2.12 and 2 at 2.15 Å), 4 Al at 2.64 Å and 6 Fe (2 at 2.67, 2 at 2.83 and 2 at 2.89 Å)", "Al": "1 B at 2.32 Å, 8 Fe (4 at 2.50 and 4 at 2.64 Å) and 5 Al (2 at 2.83, 2 at 2.89 and 1 at 2.93 Å)", "B": "2 B at 1.75 Å (111° apart), 6 Fe (4 at 2.12 and 2 at 2.15 Å) and 1 Al at 2.32 Å"}, "lowest_mixture_of_other_formulas": [{"formula": "Fe2AlB2", "space_group": "Pbam", "share_of_atoms": 0.714, "formation_energy_eV_per_atom": -0.319, "structure_is_from": "our own calculations"}, {"formula": "Fe3Al4", "space_group": "C2/m", "share_of_atoms": 0.2, "formation_energy_eV_per_atom": -0.251, "structure_is_by_analogy": true}, {"formula": "Fe2Al", "space_group": "P-3m1", "share_of_atoms": 0.086, "formation_energy_eV_per_atom": -0.227, "structure_is_from": "Alexandria"}], "energy_above_that_mixture_meV_per_atom": 29}, "structure": {"cell": {"a": 2.891, "b": 17.133, "c": 2.828}, "sites": [["Fe", "2a", 0, 0, 0], ["Fe", "4i", 0, 0.1844, 0], ["Al", "4j", 0, 0.4146, 0.5], ["B", "4j", 0, 0.2789, 0.5]], "relaxed_in": "r²SCAN", "before_relaxation": {"source": "a calculated one, made by putting other elements into a structure from the Materials Project or the Crystallography Open Database and relaxing it with the learned potential PET-OMat", "space_group": "Cmmm", "cell": {"a": 2.904, "b": 16.503, "c": 2.854}, "sites": [["Fe", "2a", 0, 0, 0], ["Fe", "4i", 0, 0.1823, 0], ["Al", "4j", 0, 0.4183, 0.5], ["B", "4j", 0, 0.2799, 0.5]]}}, "notes_on_the_results": {"notes": ["Another structure of this formula, one from OQMD in space group P2/m, lies 23 meV per atom below the crystal. That structure has a formation energy of −0.291 eV per atom and 9.8 Å³ per atom, and is listed with 14 atoms in its primitive cell. On its own mesh of k-points, that structure's gap is zero in r²SCAN.", "The magnetic order is undecided, since the lowest states are too close to rank with confidence."]}, "run_times": {"relaxation_and_ground_state": ["r²SCAN single point (7 atoms, 128 k-points, spin-polarised): 1.8 min on 4 vCPUs (Intel Xeon Platinum 8375C).", "r²SCAN single point (14 atoms, 288 k-points, spin-polarised, light settings): 47 s on 16 vCPUs (AMD EPYC).", "r²SCAN single point (28 atoms, 144 k-points, spin-polarised, light settings): 10 s on one H100 GPU.", "r²SCAN relaxation, 5 runs (spin-polarised): from 9 s (7 atoms, 528 k-points, 8 steps) to 27 s (14 atoms, 320 k-points, 7 steps) on 16 vCPUs, summing to 72 s.", "r²SCAN relaxation (14 atoms, 288 k-points, spin-polarised, 7 steps): 4 s on one H100 GPU.", "r²SCAN single point, 25 runs: from 6 s (7 atoms, 576 k-points, spin-polarised, light settings) to 71 s (7 atoms, 1,260 k-points, spin-polarised) on 4 vCPUs, summing to 6.2 min.", "r²SCAN single point, 11 runs (14 atoms, spin-polarised): from 3 s (288 k-points, light settings) to 13 s (864 k-points) on 16 vCPUs, summing to 92 s.", "r²SCAN single point with band energies (14 atoms, 864 k-points, bands at 295 k-points, spin-polarised): 13 s on 16 vCPUs (AMD EPYC).", "Together these used 91 vCPU-minutes and 14 s of an H100."]}}